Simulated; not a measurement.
{"formula": "Na2Tl3AgBr6", "space_group": "C2/m", "property": "Bader charges", "method": {"name": "r²SCAN+rVV10, with Bader's analysis of the density", "program": "our DFT code", "known_error": "In our tests on over 100 crystals, our DFT code's and VASP's mean charges of an element differed by 0.01 e in the median, and by about 0.3 e at most, in perchlorates, where our DFT code's match a calculation with all the electrons."}, "notes": ["Sites are numbered by element in the order of the structure's list, and are given only where an element's atoms differ by 0.05 e or more.", "A Bader charge is not an oxidation state: in a salt it's usually smaller, and in an alloy it also counts how the atoms share the space.", "Our own script averages the atoms' charges, and gives any maximum of the density on a bond between two like atoms of a non-metal or metalloid to those atoms.", "The values leave out spin–orbit coupling.", "The remaining notes are on the crystal's structure and ground state.", "r²SCAN+rVV10 puts Cu's and Ag's filled d levels too high, so such a compound's gap is typically 1 to 2 eV too narrow, and can close.", "With spin–orbit coupling a gap in r²SCAN+rVV10 is usually too narrow, so it needn't be nearer the real one than the gap without."], "values": {"mean_charges_e": {"Na": 0.87, "Tl": 0.66, "Ag": 0.53, "Br": -0.71}, "charges_of_unlike_sites_e": {"Br1": -0.71, "Br2": -0.77, "Br3": -0.65}, "mean_basin_volumes_Å3": {"Na": 9.6, "Tl": 31.6, "Ag": 20.8, "Br": 37.2}}, "structure": {"cell": {"a": 19.456, "b": 4.299, "c": 8.972, "beta": 107.38}, "sites": [["Na", "4i", 0.3355, 0, 0.1656], ["Tl", "2a", 0, 0, 0], ["Tl", "4i", 0.3314, 0, 0.6604], ["Ag", "2c", 0, 0, 0.5], ["Br", "4i", 0.1539, 0, 0.6033], ["Br", "4i", 0.175, 0, 0.0676], ["Br", "4i", 0.4953, 0, 0.2751]], "relaxed_in": "r²SCAN+rVV10", "starting_structure": "a calculated one from the Alexandria database"}, "ground_state": {"method": "r²SCAN+rVV10", "program": "our DFT code", "energy_above_hull_meV_per_atom": 37, "magnetic_order": "none"}, "run_times": {"this_property": ["Our DFT code, r²SCAN+rVV10 single point with Bader charges (12 atoms, 135 k-points): 12 s on 16 vCPUs (Intel Xeon)."]}}